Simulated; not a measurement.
{"fragment": "CH3CC", "formula": "C3H3", "face": "Ru(10-15)", "about": "Part of a network of reactions for the thermal atomic layer deposition of Ru on itself. The slab was cut from the crystal at rev-vdW-DF2's lattice (a = 2.711, c = 4.276 Å), and is 7.2 Å thick, with its lowest 50% of atoms held. It has narrow (0001) terraces, between steps of both close-packed sorts. In rev-vdW-DF2's tests of this slab with Cl, CO and an adatom, a finer k-mesh than the energies' moved an energy of adsorption by up to 0.01 eV (0.6%), a wider cell (where the site was the same) by 0.01 eV (0.6%), and more held layers by 0.13 eV (7.0%), where the percentages are of those energies' mean size.", "method": "Plane-wave PAW DFT. rev-vdW-DF2 made the structures and vibrations, from starts that learned potentials proposed, and r²SCAN+rVV10, optB88-vdW and RPBE are single points on those structures. optB88-vdW is close kin to rev-vdW-DF2, so their agreement shows little, and RPBE has no dispersion, so it binds large fragments too weakly. A star marks what is adsorbed. Each fragment is alone in its cell on a clean face, where a film that grows is crowded and rough. Energies are electronic, with no zero-point energy unless they say so. The slab is Ru80, with its lowest 40 atoms held, in a cell of 1.35 nm² by 22.5 Å, with a dipole correction. Its k-mesh is 2×2 shifted for structures and 3×3 for energies, which are extrapolated from a Gaussian smearing of 0.2 eV. Each energy had a search for lower electronic states. rev-vdW-DF2's also tested for a magnet, and the other methods have spin only where it found one. Free molecules and solids were relaxed in rev-vdW-DF2 too, in cells and meshes of their own, and each method has one cutoff for them and the slab. Atoms count as bonded within 1.22 times the sum of their covalent radii plus 0.1 Å, and hollows of different stacking aren't told apart. Wavenumbers are with the slab held still, so by the reduced mass the stretch of a bond to one of its atoms is too low, by up to about half where that atom is much the lighter.", "search": "The learned potential PET-MAD relaxed 112 starts, which were made by docking it at random sites. It then tried 64 changes to the lowest. Another learned potential relaxed 144 more starts. DFT relaxed 3 of the proposed structures.", "known_errors": ["Against 9 binding energies of H, O and small molecules on Ru, Rh and Ir, derived from measurements, the mean absolute error was 0.33 eV (29% of the mean size) in rev-vdW-DF2, 0.49 (43%) in r²SCAN+rVV10, 0.33 (29%) in optB88-vdW and 0.29 (25%) in RPBE. In rev-vdW-DF2, all of them were too strong. RPBE's error is mostly that of NH₃ and two alkanes, which it binds too weakly or not at all. In rev-vdW-DF2, 7 differences between them of over 0.2 eV (0.61 on average) were 25% off, and 100% had the right sign. So rev-vdW-DF2 missed our pass mark (0.2 eV and 25%, with differences under 50% off and 85% right in sign). Trends between faces are barely tested. No measured case had a halogen, a precursor or a large ligand, or was on Mo or a compound.", "A random 75 early fragments were searched again, about three times as hard and from another seed. In rev-vdW-DF2 that found a state over 0.1 eV lower (3% of a mean formation energy) in 6 of them, by at most 0.8 eV. The larger ones among them had had about 50 to 65 starts on PET-MAD, where later ones have 112."], "formation_energy_eV": {"reaction": "3 CH4(g) → CH3CC* + 4.5 H2(g)", "rev-vdW-DF2": 1.69, "r²SCAN+rVV10": 1.93, "optB88-vdW": 1.79, "RPBE": 2.74, "range": "1.05 eV, 52% of their mean size (0.24 eV without RPBE)", "signs": "agree"}, "in_rev-vdW-DF2": {"bonded": "C to 3 Ru; C to 2 Ru", "bonds_to_the_slab_Å": {"C1–Ru(s)": [2.04, 2.06, 2.06], "C2–Ru(s)": [2.16, 2.16]}, "own_bonds_Å": {"C1–C2": 1.42, "C2–C3": 1.51, "C3–H4": 1.1, "C3–H5": 1.1, "C3–H6": 1.1}, "bader_charge_e": -0.7, "bader_charges_e": {"C1": -0.5, "C2": -0.28, "C3": 0.03, "H4": 0.01, "H5": 0.03, "H6": 0.03}, "work_function_eV": {"clean": 4.87, "with_it": 4.68}, "d_band_centre_of_the_bonded_atoms_when_clean_eV": -1.45, "largest_move_of_a_slab_atom_Å": 0.14, "wavenumbers_cm-1": "87 151 156 287 304 388 393 581 900 940 1027 1216 1331 1412 1423 2912 2965 3012", "poses_and_their_eV_above_it_on_the_structures_mesh": [["C to 3 Ru; C to 2 Ru", 0.0], ["C to 4 Ru; C to 2 Ru", 0.4]], "structure_Å": "C1 0.00 0.00 -0.04; C2 1.10 0.11 0.85; C3 0.93 0.08 2.35; H4 1.89 0.16 2.88; H5 0.28 0.90 2.67; H6 0.44 -0.87 2.65; Ru(s) 0.43 -1.37 -1.51; Ru(s) 0.13 1.43 -1.51; Ru(s) -1.94 -0.21 -0.62; Ru(s) 2.66 -1.03 -0.10; Ru(s) 2.38 1.57 -0.10"}, "run_times": ["a search for a fragment's poses with the learned potential PET-MAD (86 atoms): 438 s on 16 vCPUs (AMD EPYC).", "relaxations with a learned potential, and not DFT (86 atoms): 20 s on one shared H100.", "rev-vdW-DF2 relaxation of a slab, 4 runs (80 to 86 atoms): 45 to 467 s each on 16 vCPUs (AMD EPYC, Intel Xeon).", "rev-vdW-DF2 single point on a slab, with a search for lower electronic states, 3 runs (80 to 86 atoms): 29 to 995 s each on 16 vCPUs (AMD EPYC, Intel Xeon).", "r²SCAN+rVV10 single point on a slab, with a search for lower electronic states, 2 runs (80 to 86 atoms): 156 to 475 s each on 16 vCPUs (AMD EPYC, Intel Xeon).", "optB88-vdW single point on a slab, with a search for lower electronic states, 2 runs (80 to 86 atoms): 54 to 127 s each on 16 vCPUs (AMD EPYC, Intel Xeon).", "RPBE single point on a slab, with a search for lower electronic states, 2 runs (80 to 86 atoms): 37 to 138 s each on 16 vCPUs (AMD EPYC, Intel Xeon).", "rev-vdW-DF2 force constants of an adsorbate by finite differences in the DFT code (86 atoms): 1,313 s on 16 vCPUs (Intel Xeon)."]}